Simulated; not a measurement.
{"formula": "CsAlH4", "space_group": "Pnma", "property": "lattice thermal conductivity", "of": {"temperature_K": 600}, "method": {"name": "the phonons' Boltzmann equation with three-phonon, four-phonon and isotope scattering, and wave-like tunnelling between branches, on forces from r²SCAN", "program": "The DFT code, phono3py 4.13 and FourPhonon 1.3, with our own scripts for the force constants", "known_error": "In our tests near 300 K, some in PBEsol, crystals that were too anharmonic for this method or had imaginary modes came out at 0.3 to 4 times the measured value."}, "notes": ["The crystal is taken as perfectly ordered, and any mixing of its elements on one kind of site, as in a solid solution, would usually lower the conductivity, and greatly if their masses differ widely.", "Wavevectors q are in the reciprocal axes of the conventional cell.", "The remaining notes are on the crystal's structure and ground state.", "The gap in r²SCAN is typically 20 to 30% too narrow, by our tests."], "caution": "Some of these results are doubtful; see the notes after them.", "structure": {"cell": {"a": 9.949, "b": 6.029, "c": 7.882}, "sites": [["Cs", "4c", 0.1809, 0.25, 0.1621], ["Al", "4c", 0.065, 0.25, 0.6847], ["H", "4c", 0.1902, 0.25, 0.5521], ["H", "4c", 0.4194, 0.25, 0.9088], ["H", "8d", 0.0785, 0.0324, 0.8064]], "relaxed_in": "r²SCAN", "starting_structure": "a calculated one from the Materials Cloud three-dimensional crystals database, as copied in the data set Massive Atomic Diversity"}, "values": {"conductivity_W_per_m_K": null}, "ground_state": {"method": "r²SCAN", "program": "dft", "energy_above_hull_meV_per_atom": 0, "magnetic_order": "none"}, "notes_on_the_results": {"notes": ["The conductivity isn't settled, since in displacements as large as thermal motion's at 600 K the cubic forces are 32.1% of the harmonic ones, and we trust force constants of the lattice at rest only up to 30%. The fitted force constants give no imaginary phonon.", "Its phonons' widths are on average 73.8% of their frequencies, counting none as over 100%, where we trust this perturbation theory only up to 8%. Without four-phonon scattering, whose calculated rates are unsure once they are so high, the mean width would be 13.1%. The solution itself came to 1.59 W/(m K), as a mean over directions. That and the figures below may be far off, and count as no values. In our tests, crystals that were too anharmonic mostly came out at 0.4 to 0.9 times their measured conductivities, but CuI at 4 times. The force constants were fitted to the forces in 58 randomly displaced supercells, with Born charges found by perturbation theory with r²SCAN.", "By direction, the solution came to 1.85 W/(m K) along a, 1.41 along b and 1.52 along c.", "The heat capacity is 1.60 MJ/(m³ K). In displacements as large as classical thermal motion's, the cubic forces are 32% of the harmonic ones. The strongest bonds set that figure, which says little of a loosely held atom. Over all the modes, most of which carry little heat, the phonons' widths are on average 73.8% of their frequencies, and would be 13.1% without four-phonon scattering. Four-phonon collisions make 74% of the scattering of those that carry the heat.", "Half of the heat is carried by phonons below 22 cm⁻¹, and nine tenths below 124, in a spectrum that reaches 1808 and whose widest gap runs from 871 to 1706. Half is carried by free paths of over 0.87 nm, in modes that hold 0.63% of the heat capacity. Half is carried by phonons that are faster than 1.3 km/s, and half by those that live longer than 0.59 ps. These medians follow whichever modes still carry the heat, so more scattering can raise them.", "By frequency, in steps of 100 cm⁻¹ from zero, the shares of the heat are 88, 2, 0, 0, 0, 0, 0, 2 and 6%. By branch, counted from the lowest at each wavevector, the first 6 carry 34, 13, 23, 2, 3 and 1%, and the other 66 together 25%.", "These are the 8 modes with the largest shares of the heat on this mesh of 245 wavevectors, each with its number of equivalent wavevectors, its frequency, speed and lifetime, and their joint share: branch 3 at q = (1/5, 0, 0), ×2, 18 cm⁻¹, 2.6 km/s, 3.4 ps, 8.9%; branch 1 at q = (0, 0, 1/7), ×2, 7 cm⁻¹, 1.1 km/s, 11 ps, 4.4%; branch 1 at q = (0, 1/7, 0), ×2, 9 cm⁻¹, 1.1 km/s, 6.9 ps, 4.2%; branch 1 at q = (2/5, 1/7, 1/7), ×8, 19 cm⁻¹, 1.4 km/s, 1.5 ps, 3.0%; branch 1 at q = (1/5, 1/7, 1/7), ×8, 13 cm⁻¹, 1.3 km/s, 1.5 ps, 3.0%; branch 1 at q = (1/5, 0, 1/7), ×4, 14 cm⁻¹, 1.6 km/s, 1.8 ps, 3.0%; branch 3 at q = (0, 1/7, 0), ×2, 20 cm⁻¹, 2.4 km/s, 0.97 ps, 2.6%; branch 1 at q = (1/5, 0, 0), ×2, 10 cm⁻¹, 1.4 km/s, 3.2 ps, 2.6%. The modes nearest Γ also stand for the longer waves that the mesh misses, so their shares, and those of the lowest frequencies, depend on the mesh. The four-phonon rates are sampled at random, so the lifetime and share of a mode that is scattered mostly that way can be far off.", "It would be 11% higher without four-phonon scattering, the same with one isotope of each element, and the same by relaxation times. Tunnelling between modes gives 98% of it, or 1.6 W/(m K), which is left out of the shares of the heat above. In grains of 100 nm, whose walls scatter every phonon, it is 1.59 W/(m K), or 100% as much. That includes 1.6 W/(m K) of tunnelling, which was calculated again with the walls' scattering added to the modes' widths. Of the heat in those grains, tunnelling aside, half is carried below 23 cm⁻¹ and nine tenths below 127, and the lowest three branches carry 69%. With tunnelling, the conductivity within such a grain is 1.85 W/(m K) along a, 1.41 along b and 1.51 along c. Tunnelling isn't calculated again for the mean values without four-phonon scattering and with one isotope of each element, but is held at 1.6 W/(m K).", "By the fitted force constants, the lowest optical mode at Γ is 34 cm⁻¹, with 81% of its kinetic energy on Cs and 16% on Al; and the lowest mode of the waves that double the cell, at q = (0, 0, 1/2), is 22 cm⁻¹, moving the atoms mostly along b, with 85% of its kinetic energy on Cs and 13% on Al. Under 40 cm⁻¹ the fit can be off by tens of cm⁻¹, and can hide a weak instability. A mode can be low because its atoms are heavy, so these shares needn't show which atom is held most loosely.", "At 600 K its phonons are strongly damped. Heat then also shifts their frequencies, which is left out, and can change the value by a third or more. The widths and the four-phonon share may be too high, and the conductivity too low, since the crystal has stiff bonds, with phonons up to 1808 cm⁻¹, and where such bonds swing, as in a molecular ion, this method can overstate four-phonon scattering. Hydrogen's zero-point motion is large, and its effect on the force constants is left out. In our test, r²SCAN gave LiH 1.5 times its measured conductivity, and NaH 3 times a pressed pellet's.", "A separate calculation of its harmonic spectrum, by frozen waves, found no imaginary mode at its own wavevectors."]}, "run_times": {"this_property": ["Drawing of randomly displaced supercells: 3 s on 4 vCPUs (Intel Xeon).", "r²SCAN single point, 62 runs: from 8 s (96 atoms, 3 k-points) to 23 s (120 atoms, 9 k-points) on 16 vCPUs (AMD EPYC), summing to 14 min.", "r²SCAN DFPT permittivity and Born charges with their ground state (24 atoms, 24 k-points, further k-points of its own for the field's response): 14 s on 16 vCPUs (AMD EPYC).", "phono3py and FourPhonon, phonon Boltzmann transport with three-phonon scattering and randomly sampled four-phonon processes, after a fit of force constants to given forces (24 atoms, 245 three-phonon q-points): 8.2 min on 16 vCPUs (AMD EPYC).", "Together these used 6.0 vCPU-hours."]}}